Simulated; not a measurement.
{"formula": "Y3Fe5O12", "space_group": "Ia-3d", "property": "the elastic constants, and the bulk, shear and Young's moduli", "method": {"name": "small strains, starting from the crystal as relaxed in revPBE", "program": "our DFT code", "run_in": "revPBE", "as_run": ["Our DFT code strained the relaxed crystal, in revPBE."], "in_general": "The cell is strained slightly along each independent direction, its atoms are relaxed, and the elastic constants are read from the stresses, in the ground state's own method and magnetic order. The moduli are Hill's means for a dense polycrystal at 0 K. They say how a perfect crystal gives at first, and nothing of when it yields or breaks. Our DFT code, VASP or ABINIT gives the forces and stresses, and our own scripts fit the constants to them. Outside our DFT code they also relax the atoms, and they correct VASP's stress for its cutoff."}, "notes": ["Our DFT code strained the relaxed crystal, in revPBE."], "values": {"bulk_modulus_in_GPa": 136, "shear_modulus_in_GPa": 63, "Young's_modulus_in_GPa": 164}, "structure": {"cell": {"a": 12.511}, "sites": [["Y", "24c", 0.125, 0, 0.25], ["Fe", "16a", 0, 0, 0], ["Fe", "24d", 0.375, 0, 0.25], ["O", "96h", 0.0269, 0.0559, 0.6509]], "relaxed_in": "revPBE", "starting_structure": "a measured one from the Crystallography Open Database"}, "notes_on_the_results": {"notes": ["Elastic constants in GPa (atoms relaxed under strains of about 1%): C₁₁ = 218, C₁₂ = 95.5, C₄₄ = 64.5.", "A polycrystal, by Hill's mean: bulk modulus 136 GPa, shear modulus 63.1 GPa, Young's modulus 164 GPa, Poisson's ratio 0.30."]}, "run_times": {"this_calculation": ["Our DFT code, revPBE relaxation in a fixed cell for the elastic constants, 3 runs (80 atoms, 4×4×4 k-mesh, spin-polarised): from 85 s (1 step) to 27 min (6 steps) on 16 vCPUs, summing to 40 min."]}}